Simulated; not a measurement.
{"formula": "Ca5Al", "space_group": "Cmmm", "property": "electric field gradients and quadrupole couplings", "method": {"name": "r²SCAN", "program": "dft", "known_error": "In our tests on 74 crystals, 83 quadrupole couplings of various elements lay typically 10% from the measured ones, and within 25% four times in five, though small ones can be far off."}, "notes": ["The gradients are for atoms at rest. Vzz is the tensor's principal value of largest size. A coupling is the size of eQVzz/h, for the isotope's tabulated quadrupole moment Q (Stone, IAEA, INDC(NDS)-0833, 2021). A site's number counts its element's sites in the structure's order."], "caution": "Some of these results are doubtful; see the notes after them.", "structure": {"cell": {"a": 5.341, "b": 14.628, "c": 5.407}, "sites": [["Ca", "2a", 0, 0, 0], ["Ca", "4i", 0, 0.3457, 0], ["Ca", "4j", 0, 0.1488, 0.5], ["Al", "2c", 0.5, 0, 0.5]], "relaxed_in": "r²SCAN", "starting_structure": "a calculated one from the Alexandria database"}, "values": {"sites": {"Ca1": {"Vzz_1e21_V_per_m2": 0.15, "asymmetry": 0.02, "isotope": "43Ca", "quadrupole_coupling_size_MHz": 0.146, "highest_NQR_line_MHz": 0.031}, "Ca2": {"Vzz_1e21_V_per_m2": 0.51, "asymmetry": 0.24, "isotope": "43Ca", "quadrupole_coupling_size_MHz": 0.504, "highest_NQR_line_MHz": 0.107}, "Ca3": {"Vzz_1e21_V_per_m2": -0.67, "asymmetry": 0.47, "isotope": "43Ca", "quadrupole_coupling_size_MHz": 0.662, "highest_NQR_line_MHz": 0.139}, "Al": {"Vzz_1e21_V_per_m2": 1.42, "asymmetry": 0.32, "Vzz_axis": "along b", "isotope": "27Al", "quadrupole_coupling_size_MHz": 5.02, "highest_NQR_line_MHz": 1.48}}}, "ground_state": {"method": "r²SCAN", "program": "dft", "energy_above_hull_meV_per_atom": 81, "magnetic_order": "none"}, "notes_on_the_results": {"notes": ["By Löwdin's projections, Al's p orbital along the axis of Vzz holds 0.93 electrons, and the two across it 1.03 each on average. These counts move charge from anions to cations, so they compare only between sites with like neighbours, and to about 0.03 electron. In our tests an imbalance of under 0.2 electron followed the gradient poorly.", "At Ca1, Ca2 and Ca3, a coarser mesh of k-points may change the gradient by up to a quarter, or by 0.04 × 10²¹ V/m² where it is small.", "The remaining notes are on the crystal's structure and ground state.", "Another structure of this formula, one from OQMD in space group Pnma, lies 37 meV per atom below the crystal."]}, "run_times": {"this_property": ["r²SCAN single point with electric field gradients, 2 runs (6 atoms): 10 s (900 k-points) and 12 s (1,944 k-points) on 16 vCPUs (Intel Xeon).", "r²SCAN single point (6 atoms, 480 k-points): 34 s on 4 vCPUs (Intel Xeon).", "Together these used 8.1 vCPU-minutes."]}}